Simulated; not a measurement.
{"series": "A molecule breaks one of a surface atom's bonds (the proton's relay: none; the surface: Si(100)-(2×1), with one H on each dimer atom; the site: 1; the bond: to *Ge (a back bond); the atom's end groups: H; the atom's bonds to the solid: 3; the atom's replaced neighbours: 3 Ge)", "what_changes": "the etchant", "about": "These values are gathered from the members' own records, and the series may have further members that aren't given here. A pair of members is compared in the methods that have both. The methods disagree on it if two put it in opposite orders, each by more than any stated margin, and it's otherwise too close to tell if one is within that margin. Signs are counted likewise. A percentage is null where the mean size is within the margin. Agreement between methods doesn't show that they're right.", "quantities": [{"quantity": "the reaction energy, in eV", "methods_and_checks": ["Plane-wave PAW DFT on slabs in the DFT code, with no zero-point terms. A learned potential proposed the structures, r²SCAN+rVV10 converged them, and any other method is a single point on those. Where 17 saddles from the same search were set against experiments, mostly for small molecules on silicon and metals, r²SCAN+rVV10's energy from the gas was off by 0.38 eV on average (70% of their mean size), and too low in 16. Against seven measured activation energies of eliminations from silanes, halodisilanes and germanes in the gas, r²SCAN+rVV10 with zero-point terms was off by 0.18 eV on average (8%), and missed our mark on the changes between like reactions (0.28 eV off, or about 100% of their mean size). On those molecules ωB97M-V (7%) and CCSD(T) (5%) met our marks. The highest step of one atom's removal didn't predict the measured activation energies of eight whole etches of Si and SiO₂, and missed our mark. Three of those, all by halogens or their atoms, had a stage for which no path to a stable product was found, and the other five were off by 0.8 eV on average (about 80%). RPBE has no dispersion term, so can put a state that dispersion binds, as it does a large adsorbed molecule, far too high. The methods' agreement is therefore also counted without it."], "members": [{"member": "F₂", "note": "Its own record lists a doubt. A search for the etchant's first reaction there has a record of its own.", "r²SCAN+rVV10": -6.28, "HSE06-D3(BJ)": -6.04, "rev-vdW-DF2": -5.98, "RPBE": -5.44, "ωB97M-V": -6.34}, {"member": "HCl", "note": "Its own record lists a doubt. It's to the lowest product found.", "r²SCAN+rVV10": -0.17, "HSE06-D3(BJ)": -0.14, "rev-vdW-DF2": -0.15, "RPBE": 0.27, "ωB97M-V": -0.19}, {"member": "H₂O₂", "note": "Its own record lists a doubt. A search for the etchant's first reaction there has a record of its own.", "r²SCAN+rVV10": -3.74, "HSE06-D3(BJ)": -3.55, "rev-vdW-DF2": -3.47, "RPBE": -2.8, "ωB97M-V": -3.76}], "agreement": {"margin": 0.03, "all methods but RPBE": {"on_each_member's_sign": {"agree": 3, "disagree": 0}, "on_each_pair's_order": {"agree": 3, "disagree": 0}}, "all methods": {"on_each_member's_sign": {"agree": 2, "disagree": 1}, "on_each_pair's_order": {"agree": 3, "disagree": 0}}, "HSE06-D3(BJ) against r²SCAN+rVV10": {"on_each_member's_sign": {"agree": 3, "disagree": 0}, "on_each_pair's_order": {"agree": 3, "disagree": 0}, "mean_difference": 0.153, "mean_absolute_difference_as_percent_of_the_mean_size": 4.5, "mean_absolute_difference_in_changes_between_members_as_percent_of_their_mean_size": 3.4}, "rev-vdW-DF2 against r²SCAN+rVV10": {"on_each_member's_sign": {"agree": 3, "disagree": 0}, "on_each_pair's_order": {"agree": 3, "disagree": 0}, "mean_difference": 0.197, "mean_absolute_difference_as_percent_of_the_mean_size": 5.8, "mean_absolute_difference_in_changes_between_members_as_percent_of_their_mean_size": 4.6}, "ωB97M-V against r²SCAN+rVV10": {"on_each_member's_sign": {"agree": 3, "disagree": 0}, "on_each_pair's_order": {"agree": 3, "disagree": 0}, "mean_difference": -0.0333, "mean_absolute_difference_as_percent_of_the_mean_size": 1.0, "mean_absolute_difference_in_changes_between_members_as_percent_of_their_mean_size": 0.7}, "RPBE against r²SCAN+rVV10": {"on_each_member's_sign": {"agree": 2, "disagree": 1}, "on_each_pair's_order": {"agree": 3, "disagree": 0}, "mean_difference": 0.74, "mean_absolute_difference_as_percent_of_the_mean_size": 21.8, "mean_absolute_difference_in_changes_between_members_as_percent_of_their_mean_size": 8.2}}}, {"quantity": "the adsorption energy, in eV", "methods_and_checks": ["Plane-wave PAW DFT on slabs in the DFT code, with no zero-point terms. A learned potential proposed the structures, r²SCAN+rVV10 converged them, and any other method is a single point on those. Where 17 saddles from the same search were set against experiments, mostly for small molecules on silicon and metals, r²SCAN+rVV10's energy from the gas was off by 0.38 eV on average (70% of their mean size), and too low in 16. Against seven measured activation energies of eliminations from silanes, halodisilanes and germanes in the gas, r²SCAN+rVV10 with zero-point terms was off by 0.18 eV on average (8%), and missed our mark on the changes between like reactions (0.28 eV off, or about 100% of their mean size). On those molecules ωB97M-V (7%) and CCSD(T) (5%) met our marks. The highest step of one atom's removal didn't predict the measured activation energies of eight whole etches of Si and SiO₂, and missed our mark. Three of those, all by halogens or their atoms, had a stage for which no path to a stable product was found, and the other five were off by 0.8 eV on average (about 80%). RPBE has no dispersion term, so can put a state that dispersion binds, as it does a large adsorbed molecule, far too high. The methods' agreement is therefore also counted without it."], "members": [{"member": "HCl", "note": "Its own record lists a doubt.", "r²SCAN+rVV10": -0.17, "HSE06-D3(BJ)": -0.22, "rev-vdW-DF2": -0.17, "RPBE": 0.14, "ωB97M-V": -0.19}, {"member": "H₂O₂", "note": "Its own record lists a doubt. A search for the etchant's first reaction there has a record of its own.", "r²SCAN+rVV10": -0.3, "HSE06-D3(BJ)": -0.26, "rev-vdW-DF2": -0.26, "RPBE": 0.13, "ωB97M-V": -0.29}], "agreement": {"margin": 0.03, "all methods but RPBE": {"on_each_member's_sign": {"agree": 2, "disagree": 0}, "on_each_pair's_order": {"agree": 1, "disagree": 0}}, "all methods": {"on_each_member's_sign": {"agree": 0, "disagree": 2}, "on_each_pair's_order": {"agree": 0, "disagree": 0, "too_close_to_tell": 1}}, "HSE06-D3(BJ) against r²SCAN+rVV10": {"on_each_member's_sign": {"agree": 2, "disagree": 0}, "on_each_pair's_order": {"agree": 1, "disagree": 0}, "mean_difference": -0.005, "mean_absolute_difference_as_percent_of_the_mean_size": 19.1, "mean_absolute_difference_in_changes_between_members_as_percent_of_their_mean_size": 69.2}, "rev-vdW-DF2 against r²SCAN+rVV10": {"on_each_member's_sign": {"agree": 2, "disagree": 0}, "on_each_pair's_order": {"agree": 1, "disagree": 0}, "mean_difference": 0.02, "mean_absolute_difference_as_percent_of_the_mean_size": 8.5, "mean_absolute_difference_in_changes_between_members_as_percent_of_their_mean_size": 30.8}, "ωB97M-V against r²SCAN+rVV10": {"on_each_member's_sign": {"agree": 2, "disagree": 0}, "on_each_pair's_order": {"agree": 1, "disagree": 0}, "mean_difference": -0.005, "mean_absolute_difference_as_percent_of_the_mean_size": 6.4, "mean_absolute_difference_in_changes_between_members_as_percent_of_their_mean_size": 23.1}, "RPBE against r²SCAN+rVV10": {"on_each_member's_sign": {"agree": 0, "disagree": 2}, "on_each_pair's_order": {"agree": 0, "disagree": 0, "too_close_to_tell": 1}, "mean_difference": 0.37, "mean_absolute_difference_as_percent_of_the_mean_size": 157.4, "mean_absolute_difference_in_changes_between_members_as_percent_of_their_mean_size": 92.3}}}]}